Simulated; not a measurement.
{"title": "SiH₂Cl₂(g) + H* → SiH₂Cl* + HCl(g), at a surface Si atom at a step's edge on H-covered 4H-SiC(000-1) with bilayer steps", "sort": "exchange with a surface group", "process": "epitaxy on 4H-SiC from the vapour, or its doping, pretreatment or contamination", "equation": "SiH₂Cl₂(g) + H* → SiH₂Cl* + HCl(g)", "surface": "H-covered 4H-SiC(000-1) with bilayer steps: the face that ends in C, with a strip of the top bilayer, four zigzag chains wide, that runs along ⟨11-20⟩ and repeats every eight. The slab is two atomic layers thinner between the strips. The site is at the edge that ends in atoms with one dangling bond each. At the other edge, a top atom of Si is bonded to the lower terrace, and one of C bears two H. The terraces are far narrower than an off-axis wafer's, and only one of the polytype's two sorts of bilayer is on top. Each dangling bond bears H. The site is a surface Si atom at a step's edge. In the equation, * marks a group on the surface.", "molecules": ["dichlorosilane"], "series": [{"series": "exchange with a surface group, as the face changes (reaction: SiH₂Cl₂(g) + H* → SiH₂Cl* + HCl(g); crystal: 4H-SiC; cover of the other sites: H)", "what_changes": "the face", "here": "(000-1) with bilayer steps, at a surface Si atom at a step's edge"}, {"series": "exchange with a surface group, as the reaction changes (crystal: 4H-SiC; face: (000-1) with bilayer steps; cover of the other sites: H; at a surface Si atom at a step's edge)", "what_changes": "the reaction", "here": "SiH₂Cl₂(g) + H* → SiH₂Cl* + HCl(g)"}], "method": {"slab": "The slab has 6 atomic layers, and was built at the bulk's r²SCAN+rVV10 lattice constants. Its lowest two layers are held, as is the underside's ending of H. The top's reconstruction and cover were chosen, and weren't tested against others. For this record DFT relaxed all but the 96 held atoms of the slab's 232 (Si₈₀C₈₀H₇₂), in a periodic cell of 12.30 by 21.30 Å at 90° (2.62 nm²) that is 25 Å high.", "dft": "Plane-wave PAW DFT in our DFT code, with a cutoff of 510 eV (around which the plane waves fade out), the single k-point (0.25, 0.25), Gaussian smearing of 0.02 eV and a dipole correction. Each gas is one molecule in a box, at the same cutoff. Structures were converged on r²SCAN+rVV10's own forces, to 0.03 eV/Å unless a doubt says otherwise, by our optimiser, in which a learned potential only chooses the next point. Each energy is then a single point with a search for lower electronic states, magnetic ones included. The values in HSE06-D3(BJ), rev-vdW-DF2, RPBE and ωB97M-V are such single points on r²SCAN+rVV10's structures, and not those methods' own minima or saddles. RPBE has no dispersion term, so can put a state that dispersion binds, as it does a large adsorbed molecule, far too high.", "search": "Paths were searched with the potential PET-MAD (PET-MAD-S 1.6, learned from r²SCAN without spin), with D3(BJ) added. From 2 choices of reacting atoms it relaxed 105 poses with the bonds half made, tried to climb from 16 of them to saddles, and drove the bonds from 10 other starts, and found 21 paths, repeats included. The choices were of these sorts: the two bonds swap partners; the molecule's Si atom gives one of its own H atoms to the leaving group, and takes the surface's. 3 of the lowest paths were then tried in DFT. The record gives one that runs downhill from the gas if there is one, and otherwise the lowest, preferring those without side reactions. Each saddle has a negative curvature in DFT, and was followed down on both sides. A lower path, or another reaction altogether, may exist. Any barrier between the gas and the path's start wasn't searched for in DFT.", "clusters": "A value “on a cluster” is the slab's in ωB97M-V, plus the named method's less ωB97M-V's on C3H12Cl2Si2, which is cut from each structure around the reacting atoms, with H on its 7 cut bonds. A gas is its own cluster. Those runs are our DFT code's, all-electron and scalar-relativistic, with the functionals in x2c-TZVPPall with added diffuse functions, and with no counterpoise correction. CCSD(T) is on restricted Hartree–Fock orbitals, with a frozen core and frozen natural orbitals, in x2c-TZVPPall, and MP2 adds the step to x2c-QZVPPall with diffuse functions, without extrapolating. Whatever the cluster leaves out, such as most of a molecule's binding by dispersion, stays the hybrid's. As a test of the cut, the change from r²SCAN+rVV10 to ωB97M-V in the barrier differs by 0.00 eV between cluster and slab, or 0% of that value.", "zero_point_terms": "They are harmonic, from the vibrations of 12 atoms at and around the reacting bonds, with all the others held. Each is for r²SCAN+rVV10's own states, and needn't suit a method whose value is between others.", "warnings": "The optimiser's points go through the program's interface for dynamics, which can warn of a trajectory's energy whenever the search jumps to an unrelated structure. A real change of electronic state at a given structure shows against its single point, and is then listed as a doubt."}, "known_errors": ["This sort of step hasn't been checked against measurements. Where 17 of our saddles' energies from the gas were set against experiments, mostly for small molecules on silicon and metals, r²SCAN+rVV10 was off by 0.38 eV on average (70% of their mean size), and too low in 16. On the same structures the error was 0.30 eV (55%) in rev-vdW-DF2, 0.28 eV (51%) in RPBE.", "In 94 random steps of this kind, a second search with two to four times the tries found a path more than 0.1 eV lower, or one with no barrier, in 6, where barriers averaged 1.0 eV. Six slower ones hadn't ended, and neither search can find a mechanism that wasn't among its routes.", "On our structures, mostly of non-metals, VASP's single points repeated 133 of r²SCAN+rVV10's barriers to 0.008 eV on average (1% of their mean size), and 159 reaction energies to 0.012 eV (1%). A finer k-mesh moved such values by under 0.01 eV on average (under 1%), and by 0.17 eV at most.", "Energies are electronic ones, extrapolated to no smearing, with no zero-point, thermal or entropy terms and no spin–orbit coupling. They hold for this slab and coverage, and the slab's size wasn't varied for this case."], "doubts": ["Some of these results are doubtful; see the notes after them."], "reacting_bonds": {"site_and_mechanism": "the two bonds swap partners", "bonds_to_form": ["Si233–Si19", "Cl234–H231"], "bonds_to_break": ["Si233–Cl234", "Si19–H231"]}, "outcome": "One saddle was found on the path.", "values": [{"quantity": "barrier", "definition": "The energy of the saddle less that of the adsorbed complex. The path itself starts 1.15 eV above the latter, and no barrier between those two was calculated.", "eV": {"r²SCAN+rVV10": 2.45, "CCSD(T) on a cluster": 2.86, "HSE06-D3(BJ)": 2.45, "rev-vdW-DF2": 2.32, "RPBE": 2.59, "ωB97M-V": 2.81}, "agreement": "The slab's 4 methods with dispersion span 0.49 eV, or 20% of r²SCAN+rVV10's value.", "zero_point_term_to_add_eV": {"r²SCAN+rVV10": -0.09}}, {"quantity": "saddle's energy from the gas", "definition": "The energy of the saddle less that of the reactants apart. It's negative where the saddle lies below the gas's level.", "eV": {"r²SCAN+rVV10": 2.09, "CCSD(T) on a cluster": 2.43, "HSE06-D3(BJ)": 1.92, "rev-vdW-DF2": 1.95, "RPBE": 2.77, "ωB97M-V": 2.37}, "agreement": "The slab's 4 methods with dispersion agree on the sign, and span 0.45 eV, or 22% of r²SCAN+rVV10's value. RPBE, without dispersion, has the same sign as r²SCAN+rVV10.", "zero_point_term_to_add_eV": {"r²SCAN+rVV10": -0.08}}, {"quantity": "reverse barrier", "definition": "The energy of the saddle less that of the path's end.", "eV": {"r²SCAN+rVV10": 1.39, "CCSD(T) on a cluster": 1.79, "HSE06-D3(BJ)": 1.55, "rev-vdW-DF2": 1.36, "RPBE": 1.59, "ωB97M-V": 1.69}, "agreement": "The slab's 4 methods with dispersion span 0.33 eV, or 24% of r²SCAN+rVV10's value.", "zero_point_term_to_add_eV": {"r²SCAN+rVV10": -0.04}}, {"quantity": "largest rise", "definition": "Each method's own largest rise from one state to a later one, between the reactants and the products, among the states that it calculated. In r²SCAN+rVV10 it's from the adsorbed complex to the saddle.", "eV": {"r²SCAN+rVV10": 2.45, "CCSD(T) on a cluster": 2.86, "HSE06-D3(BJ)": 2.45, "rev-vdW-DF2": 2.32, "RPBE": 2.77, "ωB97M-V": 2.81}, "agreement": "The slab's 4 methods with dispersion span 0.49 eV, or 20% of r²SCAN+rVV10's value.", "zero_point_term_to_add_eV": {"r²SCAN+rVV10": -0.09}}, {"quantity": "adsorption energy", "definition": "The energy of the adsorbed complex less that of the reactants apart. It's negative where the gas binds, before it reacts. Only places near the reacting sites were searched.", "eV": {"r²SCAN+rVV10": -0.35, "CCSD(T) on a cluster": -0.44, "HSE06-D3(BJ)": -0.52, "rev-vdW-DF2": -0.36, "RPBE": 0.18, "ωB97M-V": -0.44}, "agreement": "The slab's 4 methods with dispersion agree on the sign, and span 0.17 eV, or 49% of r²SCAN+rVV10's value. RPBE, without dispersion, has the opposite sign to r²SCAN+rVV10.", "zero_point_term_to_add_eV": {"r²SCAN+rVV10": 0.01}}, {"quantity": "reaction energy", "definition": "The energy of the products apart less that of the reactants apart. It's negative where the step releases energy. The surface after was relaxed from this path's end, and may not be in its lowest form.", "eV": {"r²SCAN+rVV10": 0.92, "CCSD(T) on a cluster": 0.85, "HSE06-D3(BJ)": 0.65, "rev-vdW-DF2": 0.82, "RPBE": 1.17, "ωB97M-V": 0.89}, "agreement": "The slab's 4 methods with dispersion agree on the sign, and span 0.27 eV, or 29% of r²SCAN+rVV10's value. RPBE, without dispersion, has the same sign as r²SCAN+rVV10.", "zero_point_term_to_add_eV": {"r²SCAN+rVV10": -0.07}}, {"quantity": "reaction energy before anything leaves", "definition": "The energy of the path's end less that of the reactants apart.", "eV": {"r²SCAN+rVV10": 0.7, "CCSD(T) on a cluster": 0.64, "HSE06-D3(BJ)": 0.38, "rev-vdW-DF2": 0.59, "RPBE": 1.18, "ωB97M-V": 0.68}, "agreement": "The slab's 4 methods with dispersion agree on the sign, and span 0.32 eV, or 46% of r²SCAN+rVV10's value. RPBE, without dispersion, has the same sign as r²SCAN+rVV10.", "zero_point_term_to_add_eV": {"r²SCAN+rVV10": -0.04}}, {"quantity": "desorption energy of what leaves", "definition": "The energy of the products apart less that of the path's end. It includes the surface's relaxation afterwards, and no barrier to it was searched for.", "eV": {"r²SCAN+rVV10": 0.22, "CCSD(T) on a cluster": 0.21, "HSE06-D3(BJ)": 0.27, "rev-vdW-DF2": 0.23, "RPBE": -0.01, "ωB97M-V": 0.21}, "agreement": "The slab's 4 methods with dispersion agree on the sign, and span 0.06 eV, or 27% of r²SCAN+rVV10's value.", "zero_point_term_to_add_eV": {"r²SCAN+rVV10": -0.03}}], "rate_constants": {"about": "log₁₀ of rates in s⁻¹ over one saddle at one site, by harmonic transition-state theory. Each takes its method's energies, and r²SCAN+rVV10's quantum vibrations of the atoms that the zero-point terms cover, with those under 50 cm⁻¹ raised to that. The spread is that of the methods with dispersion. It isn't the whole error, since tunnelling, other paths, anharmonic motion and the other atoms' entropy are left out. None is given where a barrier is too low for the theory, or from a molecule that the method binds by under 3kT. They haven't been checked against measurements, and aren't rates of growth or etching.", "tables": [{"of": "From the gas over the saddle. It's for a free site and an ideal gas at 1 Torr, and holds while adsorbed molecules mostly desorb again. None is given where they would mostly fill the site.", "rates": [{"celsius": 1100, "log10_per_second": {"r²SCAN+rVV10": -5.2, "CCSD(T) on a cluster": -6.5, "HSE06-D3(BJ)": -4.6, "rev-vdW-DF2": -4.7, "RPBE": -7.7, "ωB97M-V": -6.3}, "spread_in_decades": 1.9}, {"celsius": 1350, "log10_per_second": {"r²SCAN+rVV10": -3.9, "CCSD(T) on a cluster": -5.0, "HSE06-D3(BJ)": -3.4, "rev-vdW-DF2": -3.5, "RPBE": -6.0, "ωB97M-V": -4.8}, "spread_in_decades": 1.6}, {"celsius": 1600, "log10_per_second": {"r²SCAN+rVV10": -3.0, "CCSD(T) on a cluster": -3.9, "HSE06-D3(BJ)": -2.5, "rev-vdW-DF2": -2.6, "RPBE": -4.8, "ωB97M-V": -3.7}, "spread_in_decades": 1.4}]}, {"of": "From the adsorbed complex over the saddle. The molecule can desorb instead, so this doesn't rank gases by how readily they react.", "rates": [{"celsius": 1100, "log10_per_second": {"r²SCAN+rVV10": null, "CCSD(T) on a cluster": 2.2, "HSE06-D3(BJ)": 3.7, "rev-vdW-DF2": null, "RPBE": null, "ωB97M-V": 2.4}}, {"celsius": 1350, "log10_per_second": {"r²SCAN+rVV10": null, "CCSD(T) on a cluster": 3.8, "HSE06-D3(BJ)": 5.1, "rev-vdW-DF2": null, "RPBE": null, "ωB97M-V": 4.0}}, {"celsius": 1600, "log10_per_second": {"r²SCAN+rVV10": null, "CCSD(T) on a cluster": null, "HSE06-D3(BJ)": 6.1, "rev-vdW-DF2": null, "RPBE": null, "ωB97M-V": null}}]}]}, "states": {"about": "All of these are r²SCAN+rVV10's, unless a key names another method. An atom's number is its place in the cell, and a bonded neighbour is any atom within about 1.3 times the sum of the covalent radii, which at a saddle can be a mere contact. Energies count from the surface before the step, with any arriving gas far away. An imaginary wavenumber is from DFT's curvature along a direction that the optimiser's model gave, so its size is a lower limit. Stiff vibrations are the harmonic ones above 1300 cm⁻¹, of the atoms around the reacting bonds alone. A slab's gap and edges are those of the whole thin slab at its k-points, surface states and underside included, so they aren't the material's own. Those points omit Γ, so they can overstate even the slab's gap, and serve only to compare states. Where a molecule has no bound empty level, its LUMO is a state of its box. The dipole is the whole cell's, and is positive where its positive end is on top.", "in_order": [{"state": "the surface before the step", "is": "a minimum", "lengths_Å": {"Si19–H231": 1.5}, "stiff_vibrations_per_cm": [2133, 3006, 3006], "bonded_neighbours_Å": {"Si19": "H231 1.50, C3 1.87, C2 1.87, C47 1.88", "H231": "Si19 1.50"}, "bader_charges_e": {"Si19": 2.88, "H231": -0.71}, "gap_eV": {"r²SCAN+rVV10": 3.29, "HSE06-D3(BJ)": 3.9}, "band_edges_from_the_vacuum_eV": {"r²SCAN+rVV10": {"highest_filled": -4.54, "lowest_empty": -1.25}, "HSE06-D3(BJ)": {"highest_filled": -4.94, "lowest_empty": -1.04}}, "dipole_e_Å": 2.49}, {"state": "the arriving gas", "is": "a molecule of SiH₂Cl₂", "lengths_Å": {"Si233–Cl234": 2.04}, "stiff_vibrations_per_cm": [2268, 2280], "bonded_neighbours_Å": {"Si233": "H236 1.47, H237 1.47, Cl234 2.04, Cl235 2.04", "Cl234": "Si233 2.04"}, "bader_charges_e": {"Si233": 2.91, "Cl234": -0.78}, "homo_lumo_gap_eV": {"r²SCAN+rVV10": 7.38, "HSE06-D3(BJ)": 8.03}}, {"state": "the adsorbed complex", "is": "a minimum off the path, the lowest that was found with the gas whole, which may lie at another site", "energy_eV": -0.35, "lengths_Å": {"Si233–Cl234": 2.04, "Si233–H221": 2.99, "H236–H225": 2.16}, "stiff_vibrations_per_cm": [2120, 2268, 2290, 3007, 3007], "bonded_neighbours_Å": {"H221": "C39 1.10", "H225": "C43 1.10", "Si233": "H236 1.47, H237 1.47, Cl234 2.04, Cl235 2.05", "Cl234": "Si233 2.04", "H236": "Si233 1.47"}, "bader_charges_e": {"H221": -0.01, "H225": 0.01, "Si233": 2.9, "Cl234": -0.78, "H236": -0.67, "sum over the atoms from the gas": -0.01}, "gap_eV": {"r²SCAN+rVV10": 3.29, "HSE06-D3(BJ)": 3.9}, "dipole_e_Å": 2.52}, {"state": "the path's start", "is": "a minimum", "energy_eV": 0.8, "lengths_Å": {"Si233–Si19": 3.27, "Cl234–H231": 2.61, "Si233–Cl234": 2.19, "Si19–H231": 1.69}, "other_bonds_since_the_reactants": "H231–Si233 formed"}, {"state": "the saddle", "is": "a saddle", "energy_eV": 2.09, "lengths_Å": {"Si233–Si19": 2.66, "Cl234–H231": 1.65, "Si233–Cl234": 2.7, "Si19–H231": 2.16}, "angles_deg": {"Cl234–Si233–Si19": 90, "H231–Si19–Si233": 41, "Si233–Cl234–H231": 38, "Si19–H231–Cl234": 170}, "imaginary_wavenumber_per_cm": 837, "stiff_vibrations_per_cm": [1357, 2267, 2307, 3046, 3047], "bonded_neighbours_Å": {"Si19": "C2 1.85, C3 1.85, C47 1.90, Si233 2.66", "H231": "Cl234 1.65, Si233 1.75", "Si233": "H237 1.47, H236 1.47, H231 1.75, Cl235 2.13, Cl234 2.70, Si19 2.66", "Cl234": "H231 1.65, Si233 2.70"}, "bader_charges_e": {"Si19": 2.46, "H231": -0.12, "Si233": 2.29, "Cl234": -0.53}, "gap_eV": {"r²SCAN+rVV10": 2.6, "HSE06-D3(BJ)": 3.27}, "dipole_e_Å": 2.02}, {"state": "the path's end", "is": "a minimum", "energy_eV": 0.7, "lengths_Å": {"Si233–Si19": 2.39, "Cl234–H231": 1.29, "Si233–Cl234": 4.16, "Si19–H231": 5.05}, "stiff_vibrations_per_cm": [2130, 2203, 2762, 3012, 3013], "bonded_neighbours_Å": {"Si19": "C3 1.87, C2 1.87, C47 1.89, Si233 2.39", "H231": "Cl234 1.29", "Si233": "H237 1.48, H236 1.50, Cl235 2.09, Si19 2.39", "Cl234": "H231 1.29"}, "bader_charges_e": {"Si19": 2.53, "H231": 0.31, "Si233": 1.75, "Cl234": -0.34}, "gap_eV": {"r²SCAN+rVV10": 3.27, "HSE06-D3(BJ)": 3.88}, "dipole_e_Å": 2.07}, {"state": "the surface after the step", "is": "a minimum", "lengths_Å": {"Si233–Si19": 2.39}, "stiff_vibrations_per_cm": [2198, 2204, 3011, 3013], "bonded_neighbours_Å": {"Si19": "C3 1.87, C2 1.87, C47 1.89, Si233 2.39", "Si233": "H236 1.49, H237 1.49, Cl235 2.09, Si19 2.39"}, "bader_charges_e": {"Si19": 2.45, "Si233": 1.81}, "gap_eV": {"r²SCAN+rVV10": 3.28, "HSE06-D3(BJ)": 3.88}, "band_edges_from_the_vacuum_eV": {"r²SCAN+rVV10": {"highest_filled": -4.79, "lowest_empty": -1.51}, "HSE06-D3(BJ)": {"highest_filled": -5.19, "lowest_empty": -1.31}}, "dipole_e_Å": 2.13}, {"state": "the leaving gas", "is": "a molecule of HCl", "lengths_Å": {"Cl234–H231": 1.28}, "stiff_vibrations_per_cm": [2971], "bonded_neighbours_Å": {"H231": "Cl234 1.28", "Cl234": "H231 1.28"}, "bader_charges_e": {"H231": 0.29, "Cl234": -0.29}, "homo_lumo_gap_eV": {"r²SCAN+rVV10": 7.77, "HSE06-D3(BJ)": 8.29}}]}, "structures": {"about": "Positions in Å of the reacting groups and the atoms that hold them, with the vacuum along +z. The slab is periodic in its plane, so two bonded atoms may be printed a cell apart. The minima and saddles are r²SCAN+rVV10's.", "the path's start": "C2 4.59 9.76 13.12; C3 7.71 9.76 13.12; Si19 6.15 9.01 12.52; C47 6.15 8.86 10.67; H231 6.15 7.58 13.43; Si233 6.15 6.79 14.92; Cl234 6.14 4.98 13.68; Cl235 6.15 8.75 15.95; H236 4.83 6.47 15.49; H237 7.47 6.47 15.48", "the saddle": "C2 4.57 9.77 13.12; C3 7.73 9.77 13.12; Si19 6.15 8.96 12.60; C47 6.15 8.85 10.70; H231 6.15 6.91 13.30; Si233 6.15 7.62 14.90; Cl234 6.15 5.28 13.54; Cl235 6.15 9.38 16.09; H236 4.87 7.03 15.32; H237 7.43 7.03 15.31", "the path's end": "C2 4.60 9.74 13.13; C3 7.69 9.74 13.13; Si19 6.15 8.88 12.53; C47 6.15 8.86 10.65; H231 4.87 4.25 14.10; Si233 6.15 6.86 13.82; Cl234 4.75 2.97 14.26; Cl235 6.18 7.57 15.78; H236 4.93 6.01 13.76; H237 7.29 5.91 13.74"}, "notes_on_the_results": {"doubts": ["The path's start lies 1.15 eV above the adsorbed complex. No path up to it was converged, so a higher saddle may lie there. Or a much easier way may start from that complex."]}, "run_times": ["relaxations with the learned potential PET-MAD and D3(BJ) (232 atoms): 38 s on 8 vCPUs (Intel Xeon).", "search for the step's paths with the learned potential PET-MAD and D3(BJ) (237 atoms): 4,846 s on 16 vCPUs (AMD EPYC).", "r²SCAN+rVV10 relaxation in our DFT code, with the learned potential PET-MAD choosing the steps, 5 runs (232 to 237 atoms): 62 to 127 s each on 16 vCPUs (AMD EPYC).", "r²SCAN+rVV10 single point in our DFT code, with a search for lower electronic states, 8 runs (232 to 237 atoms): 122 to 232 s each on 16 vCPUs (AMD EPYC, Intel Xeon).", "r²SCAN+rVV10 relaxation of a molecule in our DFT code, with the learned potential PET-MAD choosing the steps, 2 runs (2 to 5 atoms): 17 to 43 s each on 8 vCPUs (AMD EPYC, Intel Xeon).", "r²SCAN+rVV10 single point of a molecule in our DFT code, with a search for lower electronic states, 2 runs (2 to 5 atoms): 21 to 39 s each on 8 vCPUs (AMD EPYC, Intel Xeon).", "r²SCAN+rVV10 search for saddles and their ends in our DFT code, with the learned potential PET-MAD choosing the steps (237 atoms): 901 s on 16 vCPUs (AMD EPYC).", "rev-vdW-DF2 single point of a molecule in our DFT code, with a search for lower electronic states, 2 runs (2 to 5 atoms): 11 to 23 s each on 8 vCPUs (AMD EPYC, Intel Xeon).", "RPBE single point of a molecule in our DFT code, with a search for lower electronic states, 2 runs (2 to 5 atoms): 6 to 7 s each on 8 vCPUs (AMD EPYC).", "HSE06-D3(BJ) single point of a molecule in our DFT code, with a search for lower electronic states, 2 runs (2 to 5 atoms): 13 to 16 s each on 8 vCPUs (AMD EPYC).", "ωB97M-V single point of a molecule in our DFT code, with a search for lower electronic states, 2 runs (2 to 5 atoms): 42 to 55 s each on 8 vCPUs (AMD EPYC, Intel Xeon).", "rev-vdW-DF2 single point in our DFT code, with a search for lower electronic states (232 atoms): 128 s on 16 vCPUs (AMD EPYC).", "RPBE single point in our DFT code, with a search for lower electronic states (232 atoms): 68 s on 16 vCPUs (AMD EPYC).", "HSE06-D3(BJ) single point in our DFT code, with a search for lower electronic states (232 atoms): 25 s on one H200.", "ωB97M-V single point in our DFT code, with a search for lower electronic states (232 atoms): 84 s on one H200.", "rev-vdW-DF2 single points on 4 structures in our DFT code, with a search for lower electronic states (237 atoms): 566 s on 16 vCPUs (AMD EPYC).", "RPBE single points on 4 structures in our DFT code, with a search for lower electronic states (237 atoms): 483 s on 16 vCPUs (AMD EPYC).", "HSE06-D3(BJ) single points on 4 structures in our DFT code, with a search for lower electronic states (237 atoms): 100 s on one H200.", "ωB97M-V single points on 4 structures in our DFT code, with a search for lower electronic states (237 atoms): 346 s on one H200.", "r²SCAN+rVV10 force constants by finite differences in our DFT code, 5 runs (232 to 237 atoms): 975 to 5,595 s each on 16 vCPUs (AMD EPYC, Intel Xeon).", "r²SCAN+rVV10 force constants by finite differences in our DFT code, 2 runs (2 to 5 atoms): 31 to 58 s each on 8 vCPUs (AMD EPYC).", "single points of a molecule or a capped cluster in HSE06-D3(BJ), ωB97M-V, r²SCAN+rVV10, in a triple-zeta basis, in our DFT code, 7 runs (2 to 19 atoms): 3 to 20 s each on 8 vCPUs (AMD EPYC, Intel Xeon).", "CCSD(T) of a molecule or a capped cluster in a triple-zeta basis, with MP2 in a quadruple-zeta one, in our DFT code, 3 runs (2 to 14 atoms): 5 to 63 s each on 8 vCPUs (AMD EPYC, Intel Xeon).", "CCSD(T) of a molecule or a capped cluster in a triple-zeta basis, with MP2 in a quadruple-zeta one, in our DFT code, 4 runs (17 to 19 atoms): 90 to 175 s each on 16 vCPUs (AMD EPYC, Intel Xeon)."]}